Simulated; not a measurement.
{"formula": "BiTeO4", "space_group": "Cc", "property": "spin–orbit splittings at the band edges", "method": {"name": "r²SCAN with spin–orbit coupling", "program": "dft", "known_error": "In our tests on 11 semiconductors with no atom heavier than tellurium, r²SCAN's split-off energies were typically 5% under the measured ones (in Carrier and Wei, arXiv:cond-mat/0403409), while its gaps are usually too narrow, and its spin splittings have had only one test against measurement (Sakano et al., arXiv:1205.3005)."}, "notes": ["The bands, and so the gap, were made self-consistent with spin–orbit coupling, with no atom moved.", "Coordinates of k are in the reciprocal axes of the conventional cell.", "The remaining notes are on the crystal's structure and ground state.", "With spin–orbit coupling a gap in r²SCAN is usually too narrow, so it needn't be nearer the real one than the gap without."], "structure": {"cell": {"a": 12.84, "b": 5.606, "c": 10.297, "beta": 114.69}, "sites": [["Bi", "4a", 0, 0.0352, 0], ["Bi", "4a", 0.2248, 0.4554, 0.5849], ["Te", "4a", 0.0027, 0.4919, 0.239], ["Te", "4a", 0.2727, 0.0803, 0.8569], ["O", "4a", 0.0747, 0.2796, 0.4003], ["O", "4a", 0.1034, 0.2648, 0.8593], ["O", "4a", 0.1056, 0.3786, 0.16], ["O", "4a", 0.1845, 0.101, 0.6517], ["O", "4a", 0.3165, 0.3961, 0.8394], ["O", "4a", 0.3933, 0.0912, 0.3226], ["O", "4a", 0.4032, 0.2546, 0.626], ["O", "4a", 0.4291, 0.2161, 0.0873]], "relaxed_in": "r²SCAN", "starting_structure": "a calculated one from the Materials Project"}, "values": {"r²SCAN_gap_without_the_coupling_eV": 3.06, "r²SCAN_gap_with_the_coupling_eV": 2.89, "valence_top_at": "near k = (0.5, 0.47, −0.5)", "conduction_bottom_at": "zone-boundary point k = (1, 0, 0)", "valence_spin_splitting_meV": 7, "valence_spin_splitting_coefficient_α_eV_Å": 0.21, "conduction_spin_splitting_meV": 0, "conduction_spin_splitting_coefficient_α_eV_Å": 0.13}, "ground_state": {"method": "r²SCAN", "program": "dft", "energy_above_hull_meV_per_atom": 0, "magnetic_order": "none"}, "notes_on_the_results": {"notes": ["Without the coupling, neither edge is a threefold level that lies clear of the other bands, so no split-off energy is given.", "Spins at the valence edge: the band's two branches lie 6.9 meV apart. The edge lies 0.037 Å⁻¹ from the zone-boundary point k = (0.5, 0.5, −0.5), where time reversal makes them meet, and under 1 meV higher than the band there. Near that point they part by 2αk, with a linear coefficient α of 0.21 eV Å roughly along [1 1 0] and next to nothing across it. The spins keep mostly to one axis, roughly along [1 0 2]. Their component along it makes up 98% of their squared length, with each direction of k weighted by its splitting squared. By the same measure, Rashba's pattern makes up 58%.", "Spins at the conduction edge: the band's two branches lie within 1 meV of each other. Near the zone-boundary point k = (1, 0, 0) they part by 2αk, with a linear coefficient α of 0.13 eV Å roughly along [3 0 1] and next to nothing across it. The spins keep mostly to one axis, along [0 1 0]. Their component along it makes up 98% of their squared length, with each direction of k weighted by its splitting squared. By the same measure, Rashba's pattern makes up 42%.", "The remaining notes are on the crystal's structure and ground state.", "Without spin–orbit coupling, a wide gap in r²SCAN of an oxide of Bi is typically within about 10% of the measured edge of absorption."]}, "run_times": {"this_property": ["r²SCAN+SOC single point with band energies (24 atoms, 30 k-points, with a search for the band edges over many further k-points): 87 s on 16 vCPUs (AMD EPYC)."]}}